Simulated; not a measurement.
{"material": "amorphous Hf₀.₈Al₀.₂O₁.₉ on 3C-SiC", "family": "amorphous insulators on silicon, germanium and other cubic channels", "design": {"channel": "3C-SiC", "host": "Hf", "guest": "Al", "share": 0.2, "nitrogen": 0}, "what": "one periodic stack of amorphous Hf₀.₈Al₀.₂O₁.₉ and 3C-SiC(001), with two interfaces", "formula": "Al6Hf24C60O77Si70", "method": "A stack is periodic, with two abrupt interfaces on 3C-SiC(001), and has no native oxide, interlayer, hydrogen or fixed charge. Both of the channel's faces end in Si. The insulator has just enough extra anions to take the electrons of the faces' cut bonds. The insulator was melted and quenched between the faces by the learned potential PET-MAD, with every mass set to 25 u, under restraints that keep the channel whole, its back bonds free of anions, the anions apart and the film unpolarised. Then r²SCAN relaxed it for up to about eight steps at one k-point, with the channel's inner planes held, and lined up the two sides by the potentials at their atoms. The insulator's edges are medians over 6 cells of the glass alone, which PET-MAD quenched and r²SCAN relaxed. They are from PBE0 with 1/ε∞ of exact exchange, in one snapshot of PET-MAD's zero-point and 300 K vibrations. The channel's edges are HSE06's at r²SCAN's lattice, with the valence edge raised as spin–orbit coupling raises r²SCAN's. The code is our DFT code, but for the channel's lattice and spin–orbit shift and the glass's ε∞, which are VASP's.", "check_against_measurements": {"summary": "This method failed its check, against internal photoemission from one group on 12 channels and photoemission from seven groups on silicon. Between channels, a change in the insulator's conduction edge over the channel's valence edge was 0.68 eV off (root mean square), where 0.5 was allowed and predicting no change gives 0.70. A change of insulator was 0.69 eV off for electrons, against 0.64, and 0.87 for holes, against 0.92. Without silica, both were about twice as far off as predicting no change. Against internal photoemission, the conduction edges of insulators other than silica lay 0.5 eV too low on silicon, on average, and 0.5 eV too high on germanium. Barriers for holes were 0.7 eV too high on average, and Al₂O₃'s and HfO₂'s on silicon 0.9 to 2.3 eV too high. Nine of the alloy channels weren't compared, SiGe among them. The channel's gap, which the barrier for electrons subtracts, is unchecked, as are the density, the permittivity and the bonds.", "properties": {}}, "caveats": ["The potential feels no long-range field, and it sets where the ions near the interface end up, and so the interface's dipole. Melting eight pairs again in r²SCAN moved their mean barriers by up to 0.7 eV, and the standard errors leave that out.", "A stack has a gap if r²SCAN gives it over 0.3 eV at its one k-point. The others are averaged in, and the mean is unsound if they are the majority.", "By our own rule, a cell is partly crystallised if its cations' strongest Bragg peak is over half a perfect crystal's. Glassy ones have 0.15 to 0.4 of it, and some lie between.", "The hybrid's gaps of these glasses can miss those of real films by about 2 eV either way. Silica's is 9.9 eV against a measured 8.9 (Afanas'ev and Stesmans, 2000)."], "this_stack": {"electron_barrier_ev": 3.341, "hole_barrier_ev": 0.827, "r2scan_gap_at_one_k_point_ev": 2.445}, "mean_of_all_stacks": {"electron_barrier_ev": 2.66, "hole_barrier_ev": 1.508, "percent_with_a_gap": 100.0}, "partly_crystallised": false, "strongest_bragg_peak_of_the_cations": 0.287, "mean_atom_of_the_channel_faces": {"bonds_to_insulator_anions": 2.0, "bonds_to_insulator_cations": 0.0, "bonds_along_the_face": 0.0, "share_with_under_four_bonds": 0.0}, "largest_force_left_ev_angstrom": 0.03, "quench_ps": 14.1, "structure_from_learned_potential": {"lattice_angstrom": [[8.708, 4.354, 0.0], [-4.354, 8.708, 0.0], [0.0, 0.0, 29.004]], "sites_fractional": [["Si", 0.9706, 0.9942, 0.453], ["Si", 0.3232, 0.1216, 0.4535], ["Si", 0.1814, 0.3947, 0.4477], ["Si", 0.4749, 0.4742, 0.4585], ["Si", 0.3964, 0.7984, 0.45], ["Si", 0.6867, 0.8965, 0.4459], ["Si", 0.616, 0.2049, 0.4477], ["Si", 0.8971, 0.301, 0.448], ["Si", 0.818, 0.6185, 0.4542], ["Si", 0.1074, 0.7051, 0.4486], ["C", 0.2497, 0.2497, 0.4119], ["C", 0.3485, 0.9564, 0.4167], ["C", 0.4502, 0.6414, 0.4177], ["C", 0.5476, 0.351, 0.4134], ["C", 0.6472, 0.0508, 0.411], ["C", 0.7496, 0.7494, 0.4117], ["C", 0.8462, 0.4576, 0.4152], ["C", 0.947, 0.1479, 0.4129], ["C", 0.0471, 0.8548, 0.4139], ["C", 0.1477, 0.5508, 0.4121], ["Si", 0.0988, 0.1963, 0.3754], ["Si", 0.1977, 0.9045, 0.3767], ["Si", 0.3005, 0.5977, 0.3759], ["Si", 0.3997, 0.3006, 0.3745], ["Si", 0.4974, 0.0016, 0.3749], ["Si", 0.5991, 0.6945, 0.3766], ["Si", 0.6982, 0.4046, 0.3763], ["Si", 0.7996, 0.0994, 0.3742], ["Si", 0.8997, 0.8008, 0.3748], ["Si", 0.997, 0.5017, 0.3752], ["C", 0.15, 0.05, 0.3378], ["C", 0.45, 0.15, 0.3378], ["C", 0.35, 0.45, 0.3378], ["C", 0.65, 0.55, 0.3378], ["C", 0.55, 0.85, 0.3378], ["C", 0.85, 0.95, 0.3378], ["C", 0.75, 0.25, 0.3378], ["C", 0.05, 0.35, 0.3378], ["C", 0.95, 0.65, 0.3378], ["C", 0.25, 0.75, 0.3378], ["Si", 0.0, 0.0, 0.3002], ["Si", 0.3, 0.1, 0.3002], ["Si", 0.2, 0.4, 0.3002], ["Si", 0.5, 0.5, 0.3002], ["Si", 0.4, 0.8, 0.3002], ["Si", 0.7, 0.9, 0.3002], ["Si", 0.6, 0.2, 0.3002], ["Si", 0.9, 0.3, 0.3002], ["Si", 0.8, 0.6, 0.3002], ["Si", 0.1, 0.7, 0.3002], ["C", 0.25, 0.25, 0.2627], ["C", 0.35, 0.95, 0.2627], ["C", 0.45, 0.65, 0.2627], ["C", 0.55, 0.35, 0.2627], ["C", 0.65, 0.05, 0.2627], ["C", 0.75, 0.75, 0.2627], ["C", 0.85, 0.45, 0.2627], ["C", 0.95, 0.15, 0.2627], ["C", 0.05, 0.85, 0.2627], ["C", 0.15, 0.55, 0.2627], ["Si", 0.1, 0.2, 0.2252], ["Si", 0.2, 0.9, 0.2252], ["Si", 0.3, 0.6, 0.2252], ["Si", 0.4, 0.3, 0.2252], ["Si", 0.5, 1.0, 0.2252], ["Si", 0.6, 0.7, 0.2252], ["Si", 0.7, 0.4, 0.2252], ["Si", 0.8, 0.1, 0.2252], ["Si", 0.9, 0.8, 0.2252], ["Si", 1.0, 0.5, 0.2252], ["C", 0.15, 0.05, 0.1877], ["C", 0.45, 0.15, 0.1877], ["C", 0.35, 0.45, 0.1877], ["C", 0.65, 0.55, 0.1877], ["C", 0.55, 0.85, 0.1877], ["C", 0.85, 0.95, 0.1877], ["C", 0.75, 0.25, 0.1877], ["C", 0.05, 0.35, 0.1877], ["C", 0.95, 0.65, 0.1877], ["C", 0.25, 0.75, 0.1877], ["Si", 0.0, 0.0, 0.1501], ["Si", 0.3, 0.1, 0.1501], ["Si", 0.2, 0.4, 0.1501], ["Si", 0.5, 0.5, 0.1501], ["Si", 0.4, 0.8, 0.1501], ["Si", 0.7, 0.9, 0.1501], ["Si", 0.6, 0.2, 0.1501], ["Si", 0.9, 0.3, 0.1501], ["Si", 0.8, 0.6, 0.1501], ["Si", 0.1, 0.7, 0.1501], ["C", 0.25, 0.25, 0.1126], ["C", 0.35, 0.95, 0.1126], ["C", 0.45, 0.65, 0.1126], ["C", 0.55, 0.35, 0.1126], ["C", 0.65, 0.05, 0.1126], ["C", 0.75, 0.75, 0.1126], ["C", 0.85, 0.45, 0.1126], ["C", 0.95, 0.15, 0.1126], ["C", 0.05, 0.85, 0.1126], ["C", 0.15, 0.55, 0.1126], ["Si", 0.1032, 0.2003, 0.0762], ["Si", 0.1991, 0.8976, 0.0765], ["Si", 0.2969, 0.5986, 0.0748], ["Si", 0.3997, 0.2987, 0.0766], ["Si", 0.5007, 0.9988, 0.0764], ["Si", 0.6028, 0.701, 0.0749], ["Si", 0.701, 0.4023, 0.0763], ["Si", 0.7985, 0.1006, 0.0768], ["Si", 0.8964, 0.7987, 0.0725], ["Si", 0.0023, 0.5031, 0.0718], ["C", 0.1504, 0.0489, 0.0401], ["C", 0.4498, 0.1495, 0.0396], ["C", 0.3516, 0.4451, 0.0375], ["C", 0.6528, 0.5497, 0.037], ["C", 0.5509, 0.8512, 0.0377], ["C", 0.8421, 0.955, 0.0376], ["C", 0.7525, 0.2521, 0.0397], ["C", 0.062, 0.3483, 0.0354], ["C", 0.9454, 0.6518, 0.0286], ["C", 0.2444, 0.7492, 0.0378], ["Si", 0.9959, 0.0079, 0.0053], ["Si", 0.3047, 0.0815, 0.0037], ["Si", 0.2226, 0.3726, 0.9964], ["Si", 0.5007, 0.5024, 0.0033], ["Si", 0.3981, 0.7963, 0.0041], ["Si", 0.6887, 0.9238, 0.9985], ["Si", 0.5987, 0.208, 0.005], ["Si", 0.9064, 0.2935, 0.0045], ["Si", 0.7913, 0.5717, 0.9913], ["Si", 0.0974, 0.7294, 0.9938], ["O", 0.4181, 0.6204, 0.6749], ["Hf", 0.9606, 0.8389, 0.5999], ["Hf", 0.0515, 0.4738, 0.6026], ["Hf", 0.411, 0.2775, 0.5459], ["O", 0.771, 0.2362, 0.9093], ["Hf", 0.6445, 0.0476, 0.824], ["O", 0.2585, 0.2165, 0.9738], ["O", 0.7001, 0.5782, 0.9421], ["O", 0.8156, 0.2743, 0.7352], ["O", 0.5976, 0.2119, 0.572], ["O", 0.6317, 0.0648, 0.753], ["O", 0.3288, 0.1068, 0.5796], ["O", 0.6158, 0.2533, 0.8344], ["O", 0.0525, 0.0264, 0.4985], ["Hf", 0.6342, 0.2222, 0.7054], ["O", 0.5471, 0.9252, 0.5762], ["O", 0.5446, 0.8471, 0.4781], ["O", 0.2544, 0.1702, 0.5018], ["O", 0.855, 0.0651, 0.8098], ["Hf", 0.3392, 0.9275, 0.8549], ["O", 0.4435, 0.6468, 0.9767], ["O", 0.1587, 0.677, 0.9465], ["O", 0.453, 0.9667, 0.7994], ["O", 0.1523, 0.0321, 0.8142], ["Al", 0.2846, 0.602, 0.9119], ["O", 0.5465, 0.9559, 0.8814], ["Hf", 0.6998, 0.0357, 0.6047], ["Hf", 0.1468, 0.0121, 0.6903], ["O", 0.9701, 0.6584, 0.477], ["O", 0.8094, 0.903, 0.6478], ["O", 0.8653, 0.4256, 0.9742], ["O", 0.9651, 0.6907, 0.8545], ["Hf", 0.6285, 0.7326, 0.5506], ["O", 0.6602, 0.5928, 0.5961], ["O", 0.7133, 0.6285, 0.4966], ["O", 0.7458, 0.5405, 0.7544], ["Hf", 0.9924, 0.9055, 0.8347], ["Hf", 0.3496, 0.9048, 0.5943], ["O", 0.4567, 0.578, 0.7819], ["O", 0.2988, 0.0946, 0.7306], ["O", 0.8729, 0.3659, 0.5891], ["Hf", 0.8054, 0.6361, 0.8133], ["O", 0.1603, 0.3279, 0.5684], ["Hf", 0.8434, 0.8067, 0.709], ["Al", 0.3886, 0.5747, 0.6155], ["O", 0.0567, 0.2722, 0.8929], ["O", 0.2984, 0.8138, 0.7389], ["Hf", 0.6171, 0.7638, 0.8959], ["O", 0.251, 0.7533, 0.4769], ["Hf", 0.652, 0.3924, 0.902], ["O", 0.513, 0.3457, 0.7456], ["O", 0.9752, 0.6502, 0.5823], ["O", 0.9109, 0.0904, 0.5834], ["Hf", 0.1186, 0.1186, 0.5572], ["Hf", 0.1229, 0.6079, 0.8145], ["Hf", 0.6705, 0.3906, 0.6051], ["O", 0.6397, 0.0722, 0.9762], ["Hf", 0.4726, 0.3946, 0.812], ["O", 0.4813, 0.1572, 0.4784], ["Al", 0.2121, 0.1682, 0.7796], ["O", 0.229, 0.5109, 0.8615], ["O", 0.7852, 0.8598, 0.5628], ["O", 0.9488, 0.9882, 0.8934], ["O", 0.1866, 0.793, 0.8378], ["O", 0.4086, 0.7293, 0.8915], ["O", 0.0392, 0.3491, 0.4755], ["O", 0.7121, 0.8277, 0.955], ["O", 0.323, 0.903, 0.6607], ["O", 0.6261, 0.782, 0.7209], ["O", 0.9562, 0.4879, 0.8005], ["Al", 0.9342, 0.2253, 0.6304], ["O", 0.1455, 0.9103, 0.5764], ["O", 0.7243, 0.8213, 0.8396], ["O", 0.3136, 0.4384, 0.4791], ["O", 0.7574, 0.2478, 0.4757], ["O", 0.0664, 0.8221, 0.669], ["O", 0.5402, 0.4264, 0.5072], ["O", 0.2518, 0.4425, 0.9466], ["O", 0.9599, 0.006, 0.7222], ["O", 0.5549, 0.0563, 0.6687], ["O", 0.3005, 0.0917, 0.8914], ["O", 0.8206, 0.9445, 0.4744], ["O", 0.3005, 0.2822, 0.8166], ["Hf", 0.5605, 0.563, 0.7231], ["Hf", 0.9419, 0.4515, 0.7289], ["O", 0.6291, 0.4183, 0.6719], ["O", 0.9169, 0.7844, 0.7744], ["O", 0.0944, 0.1287, 0.6394], ["O", 0.9016, 0.6224, 0.6906], ["Hf", 0.4671, 0.9396, 0.7249], ["Al", 0.9301, 0.1582, 0.9071], ["Al", 0.9188, 0.1444, 0.7594], ["O", 0.1389, 0.5622, 0.7423], ["O", 0.5556, 0.3543, 0.9747], ["O", 0.0672, 0.248, 0.7557], ["O", 0.414, 0.7073, 0.5742], ["Hf", 0.2528, 0.2865, 0.8892], ["O", 0.4527, 0.3909, 0.8879], ["O", 0.3525, 0.9394, 0.9765], ["O", 0.2106, 0.5822, 0.6297], ["Hf", 0.2186, 0.6871, 0.6944], ["O", 0.0402, 0.8783, 0.9755], ["O", 0.6604, 0.5514, 0.8561], ["O", 0.9514, 0.1502, 0.9745], ["O", 0.4408, 0.4136, 0.5965], ["O", 0.761, 0.2031, 0.6469], ["O", 0.0036, 0.3746, 0.6638]]}, "structure_after_r2scan": {"lattice_angstrom": [[8.708, 4.354, 0.0], [-4.354, 8.708, 0.0], [0.0, 0.0, 29.004]], "sites_fractional": [["Si", 0.9731, 0.9936, 0.4524], ["Si", 0.3255, 0.1205, 0.4528], ["Si", 0.1837, 0.3955, 0.4469], ["Si", 0.477, 0.4728, 0.4587], ["Si", 0.3985, 0.7977, 0.4489], ["Si", 0.6883, 0.8962, 0.446], ["Si", 0.618, 0.2043, 0.4469], ["Si", 0.8996, 0.3008, 0.4475], ["Si", 0.819, 0.6161, 0.4526], ["Si", 0.108, 0.7047, 0.448], ["C", 0.251, 0.2492, 0.4115], ["C", 0.3498, 0.9563, 0.4159], ["C", 0.4517, 0.6409, 0.4169], ["C", 0.5489, 0.3507, 0.413], ["C", 0.649, 0.05, 0.4105], ["C", 0.7506, 0.7493, 0.4113], ["C", 0.848, 0.4565, 0.4143], ["C", 0.9484, 0.1476, 0.4125], ["C", 0.0481, 0.8544, 0.4133], ["C", 0.148, 0.551, 0.4113], ["Si", 0.0998, 0.1963, 0.3755], ["Si", 0.1986, 0.9044, 0.3767], ["Si", 0.3014, 0.5976, 0.3761], ["Si", 0.4006, 0.3008, 0.3747], ["Si", 0.4985, 0.0017, 0.375], ["Si", 0.5997, 0.6947, 0.3766], ["Si", 0.6987, 0.4043, 0.3763], ["Si", 0.8006, 0.0991, 0.3744], ["Si", 0.9003, 0.8009, 0.3749], ["Si", 0.9979, 0.5018, 0.3751], ["C", 0.15, 0.05, 0.3378], ["C", 0.45, 0.15, 0.3378], ["C", 0.35, 0.45, 0.3378], ["C", 0.65, 0.55, 0.3378], ["C", 0.55, 0.85, 0.3378], ["C", 0.85, 0.95, 0.3378], ["C", 0.75, 0.25, 0.3378], ["C", 0.05, 0.35, 0.3378], ["C", 0.95, 0.65, 0.3378], ["C", 0.25, 0.75, 0.3378], ["Si", 0.0, 0.0, 0.3002], ["Si", 0.3, 0.1, 0.3002], ["Si", 0.2, 0.4, 0.3002], ["Si", 0.5, 0.5, 0.3002], ["Si", 0.4, 0.8, 0.3002], ["Si", 0.7, 0.9, 0.3002], ["Si", 0.6, 0.2, 0.3002], ["Si", 0.9, 0.3, 0.3002], ["Si", 0.8, 0.6, 0.3002], ["Si", 0.1, 0.7, 0.3002], ["C", 0.25, 0.25, 0.2627], ["C", 0.35, 0.95, 0.2627], ["C", 0.45, 0.65, 0.2627], ["C", 0.55, 0.35, 0.2627], ["C", 0.65, 0.05, 0.2627], ["C", 0.75, 0.75, 0.2627], ["C", 0.85, 0.45, 0.2627], ["C", 0.95, 0.15, 0.2627], ["C", 0.05, 0.85, 0.2627], ["C", 0.15, 0.55, 0.2627], ["Si", 0.1, 0.2, 0.2252], ["Si", 0.2, 0.9, 0.2252], ["Si", 0.3, 0.6, 0.2252], ["Si", 0.4, 0.3, 0.2252], ["Si", 0.5, 1.0, 0.2252], ["Si", 0.6, 0.7, 0.2252], ["Si", 0.7, 0.4, 0.2252], ["Si", 0.8, 0.1, 0.2252], ["Si", 0.9, 0.8, 0.2252], ["Si", 1.0, 0.5, 0.2252], ["C", 0.15, 0.05, 0.1877], ["C", 0.45, 0.15, 0.1877], ["C", 0.35, 0.45, 0.1877], ["C", 0.65, 0.55, 0.1877], ["C", 0.55, 0.85, 0.1877], ["C", 0.85, 0.95, 0.1877], ["C", 0.75, 0.25, 0.1877], ["C", 0.05, 0.35, 0.1877], ["C", 0.95, 0.65, 0.1877], ["C", 0.25, 0.75, 0.1877], ["Si", 0.0, 0.0, 0.1501], ["Si", 0.3, 0.1, 0.1501], ["Si", 0.2, 0.4, 0.1501], ["Si", 0.5, 0.5, 0.1501], ["Si", 0.4, 0.8, 0.1501], ["Si", 0.7, 0.9, 0.1501], ["Si", 0.6, 0.2, 0.1501], ["Si", 0.9, 0.3, 0.1501], ["Si", 0.8, 0.6, 0.1501], ["Si", 0.1, 0.7, 0.1501], ["C", 0.25, 0.25, 0.1126], ["C", 0.35, 0.95, 0.1126], ["C", 0.45, 0.65, 0.1126], ["C", 0.55, 0.35, 0.1126], ["C", 0.65, 0.05, 0.1126], ["C", 0.75, 0.75, 0.1126], ["C", 0.85, 0.45, 0.1126], ["C", 0.95, 0.15, 0.1126], ["C", 0.05, 0.85, 0.1126], ["C", 0.15, 0.55, 0.1126], ["Si", 0.1035, 0.2, 0.0755], ["Si", 0.1992, 0.8969, 0.0763], ["Si", 0.2971, 0.5979, 0.0748], ["Si", 0.3996, 0.2982, 0.0767], ["Si", 0.501, 0.9985, 0.0765], ["Si", 0.6032, 0.7005, 0.0748], ["Si", 0.7019, 0.4017, 0.076], ["Si", 0.7992, 0.1001, 0.0768], ["Si", 0.8971, 0.7981, 0.0725], ["Si", 0.0021, 0.5015, 0.0713], ["C", 0.1511, 0.0478, 0.04], ["C", 0.4495, 0.1486, 0.0401], ["C", 0.3511, 0.4441, 0.0381], ["C", 0.6537, 0.5495, 0.0369], ["C", 0.5519, 0.8513, 0.0382], ["C", 0.8446, 0.9548, 0.038], ["C", 0.7538, 0.2507, 0.0398], ["C", 0.0615, 0.3477, 0.0339], ["C", 0.9455, 0.6493, 0.0285], ["C", 0.2447, 0.7478, 0.0378], ["Si", 0.998, 0.005, 0.0049], ["Si", 0.3057, 0.0802, 0.0039], ["Si", 0.2264, 0.3708, 0.9955], ["Si", 0.4999, 0.5009, 0.004], ["Si", 0.3992, 0.796, 0.0048], ["Si", 0.6912, 0.9241, 0.9996], ["Si", 0.5987, 0.2058, 0.006], ["Si", 0.9061, 0.2898, 0.003], ["Si", 0.7912, 0.5725, 0.9909], ["Si", 0.0977, 0.7253, 0.994], ["O", 0.426, 0.6006, 0.6789], ["Hf", 0.9813, 0.8241, 0.5972], ["Hf", 0.0676, 0.4537, 0.6005], ["Hf", 0.423, 0.2648, 0.5479], ["O", 0.7858, 0.2227, 0.9059], ["Hf", 0.6588, 0.0115, 0.8184], ["O", 0.2608, 0.2134, 0.9733], ["O", 0.7042, 0.5815, 0.9405], ["O", 0.834, 0.2518, 0.7354], ["O", 0.6138, 0.1947, 0.5713], ["O", 0.6458, 0.0359, 0.7486], ["O", 0.3461, 0.0883, 0.5767], ["O", 0.6227, 0.2043, 0.8255], ["O", 0.0582, 0.0244, 0.4971], ["Hf", 0.6536, 0.2021, 0.7044], ["O", 0.5615, 0.9073, 0.5745], ["O", 0.5458, 0.8459, 0.4765], ["O", 0.2598, 0.166, 0.5013], ["O", 0.8712, 0.0364, 0.8067], ["Hf", 0.3477, 0.9122, 0.8512], ["O", 0.4471, 0.6476, 0.9782], ["O", 0.1546, 0.6646, 0.9472], ["O", 0.4678, 0.9249, 0.7957], ["O", 0.1751, 0.0113, 0.8119], ["Al", 0.2844, 0.5972, 0.9126], ["O", 0.5546, 0.9479, 0.88], ["Hf", 0.7148, 0.0122, 0.6056], ["Hf", 0.1715, 0.9879, 0.6904], ["O", 0.9698, 0.658, 0.4757], ["O", 0.8267, 0.872, 0.6475], ["O", 0.856, 0.4199, 0.9722], ["O", 0.9709, 0.6721, 0.8526], ["Hf", 0.642, 0.7117, 0.5521], ["O", 0.6911, 0.5705, 0.5949], ["O", 0.7119, 0.6179, 0.4942], ["O", 0.7858, 0.545, 0.7426], ["Hf", 0.0092, 0.8843, 0.8333], ["Hf", 0.3648, 0.8869, 0.5925], ["O", 0.5153, 0.5621, 0.785], ["O", 0.3243, 0.0811, 0.73], ["O", 0.8959, 0.3395, 0.5868], ["Hf", 0.8128, 0.6104, 0.8106], ["O", 0.1877, 0.3148, 0.5685], ["Hf", 0.8621, 0.7777, 0.7087], ["Al", 0.4023, 0.5536, 0.6195], ["O", 0.076, 0.2601, 0.8927], ["O", 0.2808, 0.8098, 0.7311], ["Hf", 0.6177, 0.7662, 0.899], ["O", 0.2528, 0.7525, 0.4754], ["Hf", 0.674, 0.3829, 0.9072], ["O", 0.5348, 0.3311, 0.7438], ["O", 0.001, 0.6332, 0.58], ["O", 0.9306, 0.0642, 0.5845], ["Hf", 0.1357, 0.1025, 0.5567], ["Hf", 0.1329, 0.5814, 0.8164], ["Hf", 0.6921, 0.3679, 0.6041], ["O", 0.6406, 0.0713, 0.9767], ["Hf", 0.5088, 0.3693, 0.8125], ["O", 0.4848, 0.1541, 0.4773], ["Al", 0.236, 0.1532, 0.7785], ["O", 0.2463, 0.4956, 0.8633], ["O", 0.7989, 0.8382, 0.5625], ["O", 0.9645, 0.9761, 0.8909], ["O", 0.1985, 0.7697, 0.8374], ["O", 0.4131, 0.7194, 0.8928], ["O", 0.0418, 0.3488, 0.4744], ["O", 0.7205, 0.8273, 0.9568], ["O", 0.3554, 0.9028, 0.6579], ["O", 0.642, 0.7615, 0.7162], ["O", 0.9656, 0.4645, 0.8007], ["Al", 0.9553, 0.2016, 0.6305], ["O", 0.1646, 0.8939, 0.5703], ["O", 0.7215, 0.7834, 0.8412], ["O", 0.3148, 0.4432, 0.4771], ["O", 0.7593, 0.2488, 0.4744], ["O", 0.0965, 0.8123, 0.6593], ["O", 0.5388, 0.4212, 0.5076], ["O", 0.2711, 0.4385, 0.9466], ["O", 0.9781, 0.9786, 0.7201], ["O", 0.5798, 0.037, 0.6658], ["O", 0.3126, 0.0759, 0.8894], ["O", 0.823, 0.9444, 0.4739], ["O", 0.32, 0.2701, 0.816], ["Hf", 0.5813, 0.5421, 0.7212], ["Hf", 0.9739, 0.4222, 0.7298], ["O", 0.6528, 0.3988, 0.6708], ["O", 0.921, 0.7725, 0.7756], ["O", 0.1175, 0.1106, 0.6391], ["O", 0.9868, 0.613, 0.6948], ["Hf", 0.4822, 0.9161, 0.7201], ["Al", 0.9459, 0.1471, 0.9039], ["Al", 0.9368, 0.1176, 0.7572], ["O", 0.1726, 0.5248, 0.7486], ["O", 0.557, 0.3526, 0.9767], ["O", 0.0851, 0.2244, 0.7545], ["O", 0.4319, 0.6853, 0.5784], ["Hf", 0.2743, 0.272, 0.8882], ["O", 0.4802, 0.3584, 0.8877], ["O", 0.3536, 0.9381, 0.9771], ["O", 0.2249, 0.553, 0.6316], ["Hf", 0.2075, 0.6558, 0.6946], ["O", 0.0429, 0.8747, 0.9756], ["O", 0.6929, 0.481, 0.8488], ["O", 0.9539, 0.1459, 0.9738], ["O", 0.4634, 0.3972, 0.599], ["O", 0.7815, 0.183, 0.6462], ["O", 0.0166, 0.3548, 0.663]]}, "definitions": "The barrier for holes is the channel's valence edge less the insulator's, and that for electrons is the insulator's conduction edge less the channel's. By our own rule, the glass's valence edge passes over one filled level for every 20 anions, which in oxides usually puts it 0.2 to 0.7 eV under the highest, and with nitrogen can put it further. Its conduction edge passes over up to as many empty levels that are spread over fewer than ten atoms.", "run_times": ["r²SCAN and HSE06 on the channel's crystal in our DFT code (8 atoms): 9 s on 16 vCPUs (AMD EPYC).", "melt, quench and vibrations of the glass with PET-MAD, 6 runs (116 atoms): 1,861 to 2,797 s each on 4 vCPUs (AMD EPYC).", "r²SCAN relaxation of the glass in our DFT code, 6 runs (116 atoms): 190 to 754 s each on 16 vCPUs (AMD EPYC, Intel Xeon).", "levels of the glass in our DFT code, once with HSE06 and twice with dielectric-dependent PBE0, 6 runs (116 atoms): 586 to 992 s each on 16 vCPUs (AMD EPYC, Intel Xeon).", "melt and quench of the insulator on the channel with PET-MAD, 10 runs (237 atoms): 567 to 1,120 s each on 16 vCPUs (AMD EPYC, Intel Xeon).", "r²SCAN relaxation of the stack in our DFT code, 10 runs (237 atoms): 98 to 261 s each on 16 vCPUs (AMD EPYC, Intel Xeon)."]}